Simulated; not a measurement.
{"formula": "Y8Ni2Ru", "space_group": "C2/m", "property": "relaxed structure and formation energy", "method": {"name": "r²SCAN", "program": "dft", "known_error": "On alloys and other crystals with few anions or none in our tests, it missed measured formation enthalpies by 0.05 eV per atom and volumes by 1.5% on average. Its competing phases and elements may have used any of our builds. Put on one zero, their energies agreed within 0.13 meV per atom in nine of ten, but about one magnetic run in fifty ended in another state."}, "notes": ["A learned potential took the relaxation's first steps, and DFT finished it. No distortion of lower symmetry was looked for, except any that an order of spins or orbitals brings, so the crystal may be unstable against one.", "The hull is built from a list of measured and predicted phases of these elements, in the same method. Most of those were relaxed by a learned potential and then loosely by DFT, which in a few left the potential's cell as it was.", "In our tests the cohesive energies of 22 transition metals missed by 0.4 eV per atom on average, and a compound carries its elements' errors in proportion.", "The states at the Fermi level are averaged over about 0.1 eV.", "A label such as Y1 counts that element's sites, in the structure's order.", "The formation energy is relative to hcp Y (ferromagnetic in r²SCAN, unlike the real metal; the moments lower that metal by about 40 meV per Y atom), ferromagnetic fcc Ni and hcp Ru.", "Our list of phases has no other structure of this formula, so none was compared."], "caution": "Some of these results are doubtful; see the notes after them.", "values": {"formation_energy_eV_per_atom": -0.194, "energy_above_hull_meV_per_atom": 59, "cohesive_energy_eV_per_atom": 4.61, "band_gap_eV": 0.0, "states_at_fermi_level_per_eV_per_atom": 0.93, "unenhanced_sommerfeld_coefficient_mJ_per_K2_per_mol_of_atoms": 2.18, "density_g_per_cm3": 5.61, "volume_Å3_per_atom": 25.03, "magnetic_order": "ferromagnetic", "kind_of_order_is_decided_in_this_method": true, "net_moment_μB_per_formula_unit": 0.51, "dimensions_of_bonding": 3, "is_polar": false, "nearest_neighbours_Å": {"Y–Ni": 2.64, "Y–Ru": 2.91}, "neighbours": {"Y1": "1 Ru at 2.91 Å, 2 Ni at 3.29 Å and 10 Y at 3.36 to 3.73 Å", "Y2": "3 Ni (1 at 2.68 and 2 at 3.14 Å), 1 Ru at 2.96 Å and 9 Y at 3.36 to 3.71 Å", "Y3": "3 Ni (1 at 2.64 and 2 at 3.21 Å) and 8 Y at 3.36 to 3.55 Å", "Y4": "1 Ni at 2.80 Å, 2 Ru at 3.03 Å and 10 Y at 3.31 to 3.91 Å", "Ni": "9 Y at 2.64 to 3.29 Å", "Ru": "8 Y (2 at 2.91, 2 at 2.96 and 4 at 3.03 Å) [cube]"}, "lowest_mixture_of_other_formulas": [{"formula": "Y3Ni", "space_group": "Pnma", "share_of_atoms": 0.545, "formation_energy_eV_per_atom": -0.206, "structure_is_from": "the Materials Project"}, {"formula": "Y3Ru", "space_group": "Pnma", "share_of_atoms": 0.364, "formation_energy_eV_per_atom": -0.293, "structure_is_from": "the Materials Project"}, {"formula": "YNi", "space_group": "Pnma", "share_of_atoms": 0.091, "formation_energy_eV_per_atom": -0.374, "structure_is_from": "the Materials Project"}], "energy_above_that_mixture_meV_per_atom": 59}, "structure": {"cell": {"a": 17.074, "b": 5.063, "c": 6.633, "beta": 106.21}, "sites": [["Y", "4i", 0.0909, 0, 0.4421], ["Y", "4i", 0.1703, 0, 0.9751], ["Y", "4i", 0.3002, 0, 0.6761], ["Y", "4i", 0.4624, 0, 0.2048], ["Ni", "4i", 0.3099, 0, 0.2852], ["Ru", "2a", 0, 0, 0]], "relaxed_in": "r²SCAN", "before_relaxation": {"source": "a calculated one from the Alexandria database", "space_group": "C2/m", "cell": {"a": 17.14, "b": 5.049, "c": 6.676, "beta": 106.15}, "sites": [["Y", "4i", 0.091, 0, 0.4431], ["Y", "4i", 0.1699, 0, 0.9754], ["Y", "4i", 0.2998, 0, 0.6763], ["Y", "4i", 0.4635, 0, 0.2052], ["Ni", "4i", 0.3109, 0, 0.2843], ["Ru", "2a", 0, 0, 0]]}}, "notes_on_the_results": {"notes": ["DFT often gives a metal weak moments that the real one lacks, so this one's may not be real."]}, "run_times": {"relaxation_and_ground_state": ["The learned potential PET-OMat, first guess at the structure, which DFT may not use (11 atoms): 8 s on 4 vCPUs (Intel Xeon).", "r²SCAN single point (11 atoms, 36 k-points, spin-polarised): 21 s on 4 vCPUs (Intel Xeon).", "r²SCAN single point, 13 runs (11 atoms): from 11 s (200 k-points, light settings) to 84 s (360 k-points, spin-polarised) on 16 vCPUs (AMD EPYC), summing to 5.2 min.", "r²SCAN relaxation, 2 runs (11 atoms, 144 k-points, 5 steps): 15 s and 33 s (spin-polarised) on 16 vCPUs.", "r²SCAN single point with band energies (11 atoms, 360 k-points, bands at 241 k-points, spin-polarised): 67 s on 16 vCPUs (AMD EPYC).", "Together these used 1.9 vCPU-hours."]}}